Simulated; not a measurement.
{"formula": "Ba2Sn3Ge", "space_group": "Pmm2", "property": "Bader charges", "method": {"name": "r²SCAN, with Bader's analysis of the density", "program": "our DFT code", "known_error": "In our tests on over 100 crystals, our DFT code's and VASP's mean charges of an element differed by 0.01 e in the median, and by about 0.3 e at most, in perchlorates, where our DFT code's match a calculation with all the electrons."}, "notes": ["Sites are numbered by element in the order of the structure's list, and are given only where an element's atoms differ by 0.05 e or more.", "A Bader charge is not an oxidation state: in a salt it's usually smaller, and in an alloy it also counts how the atoms share the space.", "Our own script averages the atoms' charges, and gives any maximum of the density on a bond between two like atoms of a non-metal or metalloid to those atoms.", "Electrons between the atoms, as in an electride, count as an atom's unless the density has a maximum there.", "The values leave out spin–orbit coupling."], "values": {"mean_charges_e": {"Ba": 1.26, "Sn": -0.58, "Ge": -0.79}, "charges_of_unlike_sites_e": {"Sn1": -0.53, "Sn2": -0.64, "Sn3": -0.56}, "mean_basin_volumes_Å3": {"Ba": 30.4, "Sn": 37.8, "Ge": 32.7}}, "structure": {"cell": {"a": 4.647, "b": 4.975, "c": 8.953}, "sites": [["Ba", "1a", 0, 0, 0], ["Ba", "1c", 0.5, 0, 0.4809], ["Sn", "1b", 0, 0.5, 0.313], ["Sn", "1b", 0, 0.5, 0.6503], ["Sn", "1d", 0.5, 0.5, 0.8384], ["Ge", "1d", 0.5, 0.5, 0.1486]], "relaxed_in": "r²SCAN", "starting_structure": "a calculated one from the Alexandria database"}, "ground_state": {"method": "r²SCAN", "program": "our DFT code", "energy_above_hull_meV_per_atom": 103, "magnetic_order": "none"}, "run_times": {"this_property": ["Our DFT code, r²SCAN single point with Bader charges (6 atoms, 432 k-points): 38 s on 4 vCPUs (AMD EPYC)."]}}